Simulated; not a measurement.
{"formula": "LuAl2", "space_group": "Fd-3m", "property": "surface energy and work function", "of": {"face": "(1 1 1)", "terminations": ["Lu, with Al at 0.56 Å beneath it as cut", "3 Al, with Lu at 1.67 Å beneath it as cut"]}, "method": {"name": "r²SCAN on a slab", "program": "dft", "known_error": "In our r²SCAN tests, work functions were 0.2 eV too low on average and up to 0.7 (37 faces of 16 crystals), and five elements' mean surface energies within 21% of measurement; compounds' are untested."}, "notes": ["The surface stress is rough: in our test on one face of a metal, it went from 0.8 to 1.9 N/m with the mesh and the thickness.", "The cut breaks 35.0 Lu–Al (3.19 Å), 11.7 Al–Al (2.72 Å) and 3.9 Lu–Lu (3.34 Å) bonds per nm², for the two new faces together.", "The slab's two sides differ, so its energy and stress are their means, and any pair of numbers is in the order of the terminations.", "The slab is bare and stoichiometric. A learned potential (PET-OMat) chose its cut and starting positions, from which r²SCAN relaxed it, with its middle held. A reconstruction may have been missed, and no other thickness was tried."], "caution": "The crystal's structure or ground state is in some doubt; see the notes after the results.", "values": {"mean_surface_energy_J_per_m2": 1.43, "work_function_eV": [3.44, 4.39], "mean_tensile_surface_stress_averaged_over_directions_N_per_m": 1.4, "outer_atoms_move_out_from_slab_middle_A": [{"Lu": -0.1}, {"Al": -0.05}]}, "structure": {"origin_choice": 2, "cell": {"a": 7.703}, "sites": [["Lu", "8a", 0.125, 0.125, 0.125], ["Al", "16d", 0.5, 0.5, 0.5]], "relaxed_in": "r²SCAN", "starting_structure": "a calculated one from the Materials Project", "slab": {"atoms": 24, "thickness_A": 17.8, "surface_cell": {"a": 5.45, "b": 5.45, "gamma": 120.0}}}, "ground_state": {"method": "r²SCAN", "program": "dft", "energy_above_hull_meV_per_atom": 0, "magnetic_order": "none"}, "notes_on_the_results": {"notes": ["Another cut of this face gives 1.58 J/m², as the mean of its two sides.", "The remaining notes are on the crystal's structure and ground state.", "Learned potentials relaxed some other structures of this formula and put them higher, and DFT didn't calculate them, so one may still be lower."]}, "run_times": {"this_property": ["The learned potential PET-OMat, first guess at the structure, which DFT may not use (6 atoms): 8 s on 4 vCPUs (Intel Xeon).", "The learned potential PET-OMat, screening and relaxations of candidate slabs, 3 runs (at most 112 atoms): from 35 s (1 face) to 2.0 min (7 faces) on 16 vCPUs (AMD EPYC), summing to 3.3 min.", "r²SCAN relaxation in a fixed cell, 6 runs (cell with vacuum): from 20 s (24 atoms, 49 k-points, 4 steps) to 87 s (48 atoms, 28 k-points, 5 steps) on 16 vCPUs (AMD EPYC), summing to 4.4 min.", "r²SCAN single point, 8 runs: from 18 s (24 atoms, 100 k-points, cell with vacuum) to 1.8 min (48 atoms, 60 k-points, cell with vacuum) on 16 vCPUs, summing to 6.3 min.", "r²SCAN single point, 3 runs (6 atoms): from 29 s (1,500 k-points) to 41 s (1,920 k-points) on 4 vCPUs (AMD EPYC), summing to 1.7 min.", "Together these used 3.8 vCPU-hours.", "These runs were for 6 cuts of its faces together."]}}